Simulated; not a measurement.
{"material": "amorphous SiO₂/largely crystalline HfO₂ with an oxide layer of Zr, at 10.9×10¹⁴ cations/cm²", "family": "thinner and thicker dipole layers between amorphous silica and largely crystalline hafnia", "design": {"dopant": "Zr", "codopant": null, "share": 50, "cations": 12}, "added_cations_1e14_per_cm2": {"Zr": 10.88}, "method": "Learned potentials made this structure. NEP89 quenched the two films, and PET-MAD relaxed them, and then, with every mass set to 25 u, melted the middle of the stack at 5000 K, held it at 3200 K for 4.5 ps, cooled it to 1400 K in 9 ps and then to 100 K, and relaxed it. r²SCAN at 500 eV (PAW, Γ point, dipole correction) then relaxed it for up to 12 steps, towards 0.12 eV/Å. Atoms tagged 0 stayed where the potentials put them, and those tagged 2 moved as one body. The undoped stacks' and crystalline oxides' values were calculated beforehand in the DFT code, with the same PAW files. A threshold shift is the vacuum step of a blank, which is the same stack with a layer of HfO₂, less this stack's. The blank's layer has as many cations as this one. What HSE06 adds to the blank is taken from a blank with eight. No cell was tested for whether bonds still join the silica to the hafnia.", "check_against_measurements": "At this dose the method failed its check. With La, Al and Y, mean shifts from the blank were 0.37 V off, where predicting no shift gives 0.29, though the three came out in the measured order. From the stack with no layer, which wasn't the check's zero, they were 0.20 V off. The measured values were interpolated or scaled from other doses, and the other elements and quantities are unchecked at this one. No measured shift was compared for Zr.", "limits": "There is no silicon channel, gate metal or fixed charge, and the layer was put at the interface by hand. The potentials have no explicit long-range electrostatics. PET-MAD's energies favour large dipoles more than r²SCAN's do, so it probably exaggerates differences between layers. The slab's free faces can set its gap. The melt's height is fixed by an assumed volume for each oxide, which the added thickness mostly repeats.", "note": "This is one small glass. Its step scatters from glass to glass by 0.6 to 1.2 V, depending on the layer, so only the mean of many is a prediction. A state's shares are as the DFT code divides it among the atoms, and another division would give other shares.", "zero_of_the_shifts": "The blank only adds HfO₂ to HfO₂, which should shift nothing, yet its vacuum step lies 0.41 ± 0.05 V from that of the stack with no layer, for an unknown cause. So the zero of these shifts is unsure by about that much, and those from the blank were mostly more negative than the measured ones. This layer's mean shift is negative from the blank and positive from the stack with no layer, so the calculation doesn't show which way it moves a threshold.", "threshold_shift_of_all_cells_V": {"mean": -0.118, "standard_error": 0.066, "cells": 128, "mean_from_the_stack_with_no_layer": 0.292}, "r2SCAN": {"vacuum_step_hafnia_less_silica_eV": -1.778, "slab_gap_eV": 3.781, "highest_filled_state_shares": {"O": 0.95, "Si": 0.01, "Hf": 0.0, "Zr": 0.04}, "lowest_empty_state_shares": {"O": 0.36, "Si": 0.0, "Hf": 0.21, "Zr": 0.43}, "threshold_shift_V": 0.229, "largest_force_left_eV_per_angstrom": 0.086, "dopants": {"Zr": {"effective_coordination_number": 5.63, "oxygen_bond_angstrom": 2.103, "share_of_its_oxygens_on_Si": 0.33, "share_of_its_oxygens_on_Hf": 0.43}}, "Si_O_Si_bridges": 42, "oxygens_on_one_Si": 12, "O_O_bonds": 0}, "structure_from_the_learned_potentials": {"cell_angstrom": [10.5, 10.5, 31.0], "elements": "O Si O Si O O O Si O O Si Si O O Si Si O Si O Si O O O O O O Si O O Si Si O Si O O O O O O O O O Si O Si Si Si Si O O O O O O O O Si Si O O O O Si Si O O Si O O O O Si O O Hf O Hf O O O O O O O Hf Hf O Hf O O O O O O O O O O O Hf O Hf O O O Hf Hf O Hf O Hf O O O O Hf O O O O O Hf Hf Hf O Hf O Hf O O O O O Hf Hf O Hf Hf Hf O Hf O Hf O O O O Zr Zr Zr O O Zr O O O O O O O Zr O O Zr Zr Zr O O O Zr O Zr O O Zr O Zr O O O", "tags": "100110101110011100010110001110011100100000011001011110001000101100111110121121111111111222122111222222212111222122212121222111112221211222211122111111111111111111111111111111111111", "positions_angstrom": [[9.196, 9.509, 10.705], [8.084, 5.656, 6.854], [2.458, 1.23, 8.05], [2.84, 1.453, 14.844], [4.289, 6.212, 10.164], [4.621, 7.228, 5.759], [2.869, 2.782, 10.033], [8.967, 0.831, 7.438], [3.948, 8.766, 10.812], [6.558, 9.181, 11.086], [3.815, 3.928, 13.371], [7.81, 8.662, 7.055], [7.625, 8.585, 8.688], [8.243, 7.099, 10.684], [3.774, 7.184, 11.359], [7.898, 8.63, 10.285], [8.011, 5.58, 8.482], [2.859, 3.557, 6.021], [8.404, 7.239, 6.527], [8.692, 4.276, 12.352], [5.014, 1.647, 7.496], [7.505, 5.236, 12.946], [2.424, 4.678, 13.045], [6.356, 9.006, 6.423], [0.539, 3.223, 8.218], [4.599, 8.04, 8.222], [4.28, 2.276, 10.728], [8.918, 4.617, 10.742], [8.307, 2.757, 12.741], [5.016, 5.669, 6.173], [3.93, 6.607, 8.648], [10.193, 4.612, 12.917], [1.286, 7.375, 9.545], [2.257, 1.181, 13.41], [9.648, 1.973, 6.489], [4.716, 5.544, 7.751], [10.048, 1.767, 14.699], [10.43, 6.488, 9.206], [6.643, 5.344, 6.089], [5.637, 10.237, 9.012], [2.336, 6.854, 8.406], [2.965, 3.714, 7.632], [6.07, 1.26, 8.643], [1.058, 3.913, 15.073], [5.154, 9.821, 10.523], [10.417, 3.417, 6.7], [4.815, 8.59, 6.693], [0.47, 2.552, 15.688], [9.85, 0.458, 8.732], [1.002, 0.473, 10.859], [7.853, 2.814, 15.894], [1.721, 1.51, 16.051], [2.079, 7.183, 11.037], [3.967, 4.629, 5.426], [7.546, 1.38, 7.996], [0.984, 8.976, 9.298], [8.725, 3.507, 17.075], [3.644, 0.997, 6.908], [3.87, 9.921, 6.478], [9.304, 4.615, 6.469], [4.267, 0.643, 11.089], [1.226, 3.705, 5.717], [8.943, 5.918, 9.781], [0.981, 4.942, 13.82], [8.76, 9.914, 6.65], [3.258, 1.998, 5.661], [0.013, 10.139, 9.935], [0.8, 9.06, 13.001], [5.673, 2.307, 9.852], [2.695, 0.055, 19.304], [3.277, 5.829, 16.325], [2.073, 2.758, 8.584], [10.213, 5.055, 20.086], [3.169, 9.119, 23.752], [8.523, 3.773, 20.274], [8.393, 7.824, 21.842], [1.416, 8.005, 24.038], [1.341, 7.472, 21.712], [6.718, 0.082, 19.708], [3.296, 8.003, 20.043], [1.066, 5.453, 17.882], [8.326, 5.262, 21.764], [4.774, 10.475, 21.259], [4.973, 0.027, 18.058], [3.076, 1.201, 21.425], [3.323, 6.598, 21.483], [10.289, 2.949, 17.112], [10.167, 0.092, 25.141], [8.416, 4.19, 25.567], [4.915, 4.189, 25.574], [8.812, 5.096, 17.34], [8.418, 1.384, 25.516], [1.419, 9.444, 25.564], [4.977, 7.721, 21.955], [4.94, 5.272, 21.416], [10.254, 10.284, 19.793], [10.166, 9.12, 23.751], [8.416, 9.442, 25.567], [4.916, 6.632, 25.517], [3.168, 5.339, 25.143], [10.164, 1.342, 23.556], [3.169, 0.089, 25.143], [1.414, 6.633, 25.51], [8.493, 2.535, 21.867], [1.413, 1.385, 25.513], [10.282, 1.179, 21.39], [9.934, 6.523, 21.429], [6.524, 2.695, 20.169], [6.667, 0.09, 25.143], [3.169, 3.87, 23.752], [8.415, 2.754, 24.041], [5.121, 2.503, 17.461], [6.663, 3.87, 23.753], [3.168, 1.343, 23.561], [4.917, 9.44, 25.57], [1.318, 3.884, 19.105], [6.661, 6.593, 23.561], [8.243, 10.081, 17.882], [6.664, 9.121, 23.751], [1.49, 10.377, 21.631], [10.166, 6.592, 23.556], [8.415, 8.005, 24.04], [6.665, 5.338, 25.145], [6.432, 6.381, 18.008], [4.812, 2.486, 21.947], [8.409, 9.353, 19.843], [10.323, 2.592, 19.899], [4.976, 9.213, 19.573], [1.42, 4.191, 25.566], [3.168, 6.593, 23.559], [4.92, 1.383, 25.519], [6.969, 5.283, 19.678], [8.418, 6.631, 25.51], [4.889, 3.82, 20.054], [6.696, 6.53, 21.422], [10.168, 3.868, 23.751], [4.917, 8.002, 24.042], [1.418, 2.754, 24.039], [10.168, 5.339, 25.14], [6.654, 7.966, 19.88], [6.551, 1.155, 21.469], [3.886, 0.556, 15.689], [4.916, 2.752, 24.043], [6.665, 1.344, 23.559], [3.303, 2.516, 19.82], [4.737, 5.006, 18.363], [4.84, 7.652, 18.056], [10.072, 6.845, 17.722], [6.338, 6.394, 14.04], [5.269, 10.025, 14.472], [0.819, 6.451, 14.318], [3.594, 2.918, 14.716], [8.095, 1.428, 14.26], [2.651, 5.274, 20.0], [1.455, 2.444, 21.94], [2.588, 3.279, 17.616], [8.41, 0.067, 21.495], [4.933, 4.761, 14.186], [1.493, 7.967, 18.166], [8.245, 7.293, 14.405], [6.777, 1.144, 17.786], [8.069, 2.803, 18.392], [8.841, 9.904, 14.513], [2.969, 6.55, 18.116], [4.498, 4.32, 16.318], [1.36, 9.061, 19.952], [9.873, 7.722, 19.677], [6.378, 0.679, 13.395], [6.1, 8.309, 15.14], [3.379, 1.384, 17.808], [10.062, 8.191, 16.228], [10.113, 8.041, 14.208], [3.787, 9.442, 13.371], [4.393, 3.139, 12.09], [2.236, 10.057, 12.237], [6.16, 5.603, 16.153], [7.93, 8.981, 16.04], [4.698, 6.893, 12.635], [6.808, 0.335, 15.939], [8.013, 7.503, 17.59]]}, "structure_after_r2SCAN": {"cell_angstrom": [10.5, 10.5, 31.0], "elements": "O Si O Si O O O Si O O Si Si O O Si Si O Si O Si O O O O O O Si O O Si Si O Si O O O O O O O O O Si O Si Si Si Si O O O O O O O O Si Si O O O O Si Si O O Si O O O O Si O O Hf O Hf O O O O O O O Hf Hf O Hf O O O O O O O O O O O Hf O Hf O O O Hf Hf O Hf O Hf O O O O Hf O O O O O Hf Hf Hf O Hf O Hf O O O O O Hf Hf O Hf Hf Hf O Hf O Hf O O O O Zr Zr Zr O O Zr O O O O O O O Zr O O Zr Zr Zr O O O Zr O Zr O O Zr O Zr O O O", "tags": "100110101110011100010110001110011100100000011001011110001000101100111110121121111111111222122111222222212111222122212121222111112221211222211122111111111111111111111111111111111111", "positions_angstrom": [[9.184, 9.515, 10.692], [8.084, 5.656, 6.854], [2.458, 1.23, 8.05], [2.669, 1.531, 14.713], [4.279, 6.23, 10.17], [4.621, 7.228, 5.759], [2.861, 2.793, 10.027], [8.967, 0.831, 7.438], [3.934, 8.79, 10.782], [6.542, 9.155, 11.072], [3.685, 3.966, 13.268], [7.81, 8.662, 7.055], [7.625, 8.585, 8.688], [8.262, 7.108, 10.686], [3.74, 7.224, 11.334], [7.893, 8.631, 10.277], [8.011, 5.58, 8.482], [2.859, 3.557, 6.021], [8.404, 7.239, 6.527], [8.554, 4.239, 12.268], [5.014, 1.647, 7.496], [7.404, 5.205, 12.916], [2.288, 4.684, 12.886], [6.356, 9.006, 6.423], [0.539, 3.223, 8.218], [4.599, 8.04, 8.222], [4.267, 2.276, 10.707], [8.85, 4.61, 10.689], [8.095, 2.722, 12.563], [5.016, 5.669, 6.173], [3.93, 6.607, 8.648], [10.057, 4.471, 12.86], [1.279, 7.378, 9.531], [2.136, 1.23, 13.274], [9.648, 1.973, 6.489], [4.716, 5.544, 7.751], [9.848, 1.94, 14.57], [10.43, 6.488, 9.206], [6.643, 5.344, 6.089], [5.637, 10.237, 9.012], [2.336, 6.854, 8.406], [2.965, 3.714, 7.632], [6.07, 1.26, 8.643], [0.957, 4.027, 14.992], [5.152, 9.836, 10.52], [10.417, 3.417, 6.7], [4.815, 8.59, 6.693], [0.307, 2.673, 15.562], [9.85, 0.458, 8.732], [0.976, 0.542, 10.791], [7.63, 2.808, 15.807], [1.54, 1.604, 15.917], [2.063, 7.212, 11.027], [3.967, 4.629, 5.426], [7.546, 1.38, 7.996], [0.984, 8.976, 9.298], [8.541, 3.635, 16.886], [3.644, 0.997, 6.908], [3.87, 9.921, 6.478], [9.304, 4.615, 6.469], [4.239, 0.648, 11.072], [1.226, 3.705, 5.717], [8.937, 5.928, 9.768], [0.847, 4.957, 13.665], [8.76, 9.914, 6.65], [3.258, 1.998, 5.661], [0.0, 10.144, 9.922], [0.669, 9.113, 12.826], [5.668, 2.306, 9.851], [2.57, 0.122, 19.097], [3.086, 6.047, 16.142], [2.073, 2.758, 8.584], [9.931, 5.303, 19.779], [2.911, 9.271, 23.55], [8.27, 3.985, 20.092], [8.138, 7.994, 21.647], [1.159, 8.157, 23.836], [1.087, 7.637, 21.515], [6.504, 0.346, 19.479], [3.061, 8.128, 19.844], [0.896, 5.613, 17.659], [8.086, 5.438, 21.582], [4.563, 10.666, 21.067], [4.803, 0.244, 17.822], [2.839, 1.353, 21.253], [3.077, 6.739, 21.287], [10.107, 3.052, 16.987], [9.909, 0.244, 24.939], [8.158, 4.341, 25.365], [4.657, 4.341, 25.372], [8.696, 5.226, 16.994], [8.161, 1.535, 25.314], [1.161, 9.595, 25.362], [4.717, 7.87, 21.77], [4.71, 5.448, 21.159], [10.033, 10.485, 19.6], [9.908, 9.271, 23.549], [8.158, 9.593, 25.365], [4.658, 6.784, 25.315], [2.91, 5.491, 24.941], [9.906, 1.494, 23.354], [2.911, 0.24, 24.941], [1.156, 6.785, 25.308], [8.242, 2.699, 21.672], [1.155, 1.537, 25.311], [10.034, 1.362, 21.188], [9.672, 6.708, 21.221], [6.294, 2.983, 20.034], [6.409, 0.242, 24.941], [2.911, 4.021, 23.55], [8.157, 2.906, 23.839], [4.921, 2.729, 17.391], [6.405, 4.022, 23.551], [2.911, 1.494, 23.359], [4.659, 9.592, 25.368], [1.076, 4.053, 18.876], [6.404, 6.745, 23.359], [8.071, 10.266, 17.685], [6.406, 9.273, 23.549], [1.26, 10.543, 21.424], [9.908, 6.743, 23.354], [8.158, 8.156, 23.838], [6.407, 5.49, 24.943], [6.135, 6.638, 17.83], [4.529, 2.672, 21.734], [8.168, 9.555, 19.628], [10.078, 2.809, 19.745], [4.689, 9.458, 19.347], [1.162, 4.343, 25.364], [2.91, 6.744, 23.357], [4.662, 1.535, 25.317], [6.804, 5.562, 19.446], [8.16, 6.782, 25.309], [4.582, 3.964, 19.838], [6.439, 6.727, 21.205], [9.91, 4.019, 23.55], [4.659, 8.154, 23.84], [1.16, 2.905, 23.837], [9.91, 5.491, 24.938], [6.367, 8.21, 19.693], [6.336, 1.37, 21.253], [3.726, 0.667, 15.563], [4.658, 2.904, 23.841], [6.407, 1.496, 23.357], [3.009, 2.635, 19.618], [4.472, 5.269, 18.22], [4.563, 7.916, 17.822], [9.847, 6.945, 17.594], [6.235, 6.43, 13.958], [5.096, 10.044, 14.401], [0.641, 6.496, 14.033], [3.413, 2.998, 14.617], [7.923, 1.43, 14.097], [2.382, 5.389, 19.835], [1.218, 2.612, 21.751], [2.42, 3.469, 17.409], [8.164, 0.242, 21.29], [4.759, 4.833, 14.099], [1.226, 8.121, 18.006], [8.092, 7.406, 14.191], [6.616, 1.35, 17.528], [7.856, 3.02, 18.232], [8.74, 9.997, 14.362], [2.734, 6.75, 17.929], [4.235, 4.486, 16.195], [1.11, 9.204, 19.78], [9.641, 7.944, 19.522], [6.21, 0.602, 13.23], [5.986, 8.368, 15.088], [3.192, 1.541, 17.646], [9.877, 8.233, 16.052], [9.965, 8.105, 14.025], [3.595, 9.4, 13.365], [4.362, 3.151, 12.062], [2.168, 10.071, 12.133], [5.971, 5.716, 16.041], [7.807, 9.083, 15.894], [4.663, 6.97, 12.615], [6.642, 0.412, 15.745], [7.812, 7.654, 17.465]]}, "run_times": ["melt and quench of 2 cells with the learned potential PET-MAD, 64 runs (180 atoms): 3,702 to 5,894 s each on 4 vCPUs (AMD EPYC, Intel Xeon).", "r²SCAN relaxation, 128 runs (180 atoms): 91 to 1,520 s each on 16 vCPUs (AMD EPYC, Intel Xeon).", "HSE06 single point, 4 runs (180 atoms): 464 to 622 s each on 16 vCPUs (AMD EPYC)."]}